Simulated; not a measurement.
{"formula": "In2Te5", "space_group": "C2/c", "property": "band gap under pressure", "method": {"name": "r²SCAN+rVV10, from cells of slightly less and more volume with the shape and atoms relaxed, at 0 K", "program": "dft", "known_error": "In our tests of r²SCAN on nine mostly stiff crystals without moments, the gap's dE/d ln V was on average 1.0 eV from the measured one and its dE/dP 7 meV per GPa, though a soft crystal's error per GPa can be many times that."}, "notes": ["Its molecules, chains or layers are only weakly bound to one another, so the modulus, and any slope per GPa, is rough.", "The slopes leave out spin–orbit coupling, which can change them.", "The remaining notes are on the crystal's structure and ground state.", "Without spin–orbit coupling, a narrow gap in r²SCAN+rVV10 of a compound of Sb, Te, Hg or Tl can be too wide as well as too narrow."], "structure": {"cell": {"a": 16.639, "b": 4.333, "c": 41.329, "beta": 100}, "sites": [["In", "8f", 0.0068, 0.0285, 0.4441], ["In", "8f", 0.1357, 0.4711, 0.6112], ["In", "8f", 0.2028, 0.4279, 0.7789], ["Te", "4e", 0, 0.0924, 0.25], ["Te", "8f", 0.038, 0.0277, 0.1264], ["Te", "8f", 0.0572, 0.4605, 0.8012], ["Te", "8f", 0.0907, 0.4727, 0.5405], ["Te", "8f", 0.1708, 0.0057, 0.4691], ["Te", "8f", 0.1854, 0.4306, 0.7081], ["Te", "8f", 0.1856, 0.458, 0.9187], ["Te", "8f", 0.1984, 0.006, 0.3679]], "relaxed_in": "r²SCAN+rVV10", "starting_structure": "a measured one from the Crystallography Open Database"}, "values": {"gap_slope_with_pressure_meV_per_GPa": null, "gap_slope_with_log_volume_eV": null, "least_direct_gap_slope_with_log_volume_eV": 2.48, "hydrostatic_bulk_modulus_GPa": 18.4}, "ground_state": {"method": "r²SCAN+rVV10", "program": "dft", "energy_above_hull_meV_per_atom": 0, "band_gap_eV": 1.01, "band_gap_with_spin_orbit_eV": 0.96, "magnetic_order": "none"}, "notes_on_the_results": {"notes": ["With 2% less and more volume (steps of 0.02 in ln V), and the shape and atoms relaxed, the pressure changes by +0.40 and −0.34 GPa, which is a bulk modulus of 18.4 GPa. Each 1% of volume changes a by 0.36%, b by 0.16% and c by 0.48%, and the angles too.", "The r²SCAN+rVV10 gap changes by −49 meV when squeezed and by +32 meV when stretched. Those make no single slope, as the top of the valence bands moves to another k-point when squeezed. The squeezed side alone gives a dE/d ln V of 2.44 eV and the stretched side 1.58, and neither counts as a result.", "The least direct gap changes by −50 meV when squeezed and by +49 meV when stretched, so its dE/d ln V is 2.48 eV and its dE/dP is −134.9 meV per GPa."]}, "run_times": {"this_property": ["r²SCAN+rVV10 relaxation in a fixed cell, 9 runs (42 atoms, 40 k-points): from 85 s (4 steps) to 4.1 min (8 steps) on 16 vCPUs (AMD EPYC), summing to 21 min.", "r²SCAN+rVV10 single point with band energies, 3 runs (42 atoms): from 49 s (27 k-points, bands at 30 k-points) to 78 s (20 k-points, bands at 29 k-points) on 16 vCPUs (AMD EPYC), summing to 3.0 min.", "Together these used 6.4 vCPU-hours."]}}